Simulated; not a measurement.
{"formula": "ScZr2Se", "space_group": "Cmcm", "property": "magnetic ground state among collinear orders", "method": {"name": "r²SCAN", "program": "dft", "known_error": "On metals with no moment on V to Ni or in an f shell in our tests, it told rightly whether a magnet has a net moment or is an antiferromagnet in 4 of 7, gave moments to 7 of 18 that have no magnetic order, and made weak magnets' moments several times too large. Its competing phases and elements may have used any of our builds. Put on one zero, their energies agreed within 0.13 meV per atom in nine of ten, but about one magnetic run in fifty ended in another state."}, "notes": ["The moments are spins alone, and a site's is that within a sphere whose radius is about 0.4 of its atom's shortest bond."], "caution": "Some of these results are doubtful; see the notes after them.", "structure": {"cell": {"a": 3.514, "b": 10.597, "c": 9.043}, "sites": [["Sc", "4c", 0, 0.0638, 0.25], ["Zr", "8f", 0, 0.3662, 0.0388], ["Se", "4c", 0, 0.7727, 0.25]], "relaxed_in": "r²SCAN", "starting_structure": "a calculated one from the Alexandria database"}, "values": {"magnetic_order": "antiferromagnetic", "kind_of_order_is_decided_in_this_method": false, "net_moment_μB_per_formula_unit": 0.0, "site_moments_μB": {"Sc": [0.15, -0.15]}, "list_of_orders": [{"order": "the ground state's order (spins opposed in all of the Sc–Sc pairs at 3.51 Å and half at 5.57 Å)", "energy_meV_per_magnetic_atom": -3.4}, {"order": "parallel spins (0.1 μB on Sc)", "energy_meV_per_magnetic_atom": 0}]}, "ground_state": {"method": "r²SCAN", "program": "dft", "energy_above_hull_meV_per_atom": 103}, "notes_on_the_results": {"notes": ["By their coarse meshes of k-points, the list's energies can be several meV off.", "The magnetic order is undecided, since the lowest states are too close to rank with confidence. The values are for one of them. Spins are opposed in all of the Sc–Sc pairs at 3.51 Å and in none at 4.72 Å. The spins form alternating (110) layers, 3.3 Å apart. The pairs that Se bridges at over 140° are Sc–Se–Sc at 5.58 Å (142°), half opposed. Only some starts reach its moments, and DFT often gives such a metal moments that the real one lacks, so this one's may not be real.", "This is the lowest state found from ten collinear starts. The list's distances and energies, per Sc, are from rougher runs with fewer k-points, on the structure relaxed from parallel spins. With the two compared states relaxed and with the full k-points, this state lies 3.4 meV per Sc below the state without moments."]}}